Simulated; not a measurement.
{"formula": "ZrNb2Ge", "space_group": "Cmcm", "property": "electric field gradients and quadrupole couplings", "method": {"name": "r²SCAN", "program": "dft", "known_error": "In our tests on 74 crystals, 83 quadrupole couplings of various elements lay typically 10% from the measured ones, and within 25% four times in five, though small ones can be far off."}, "notes": ["The gradients are for atoms at rest. Vzz is the tensor's principal value of largest size. A coupling is the size of eQVzz/h, for the isotope's tabulated quadrupole moment Q (Stone, IAEA, INDC(NDS)-0833, 2021). A site's number counts its element's sites in the structure's order."], "caution": "Some of these results are doubtful; see the notes after them.", "structure": {"cell": {"a": 3.661, "b": 19.991, "c": 4.054}, "sites": [["Zr", "4c", 0, 0.1958, 0.25], ["Nb", "4c", 0, 0.5649, 0.25], ["Nb", "4c", 0, 0.9409, 0.25], ["Ge", "4c", 0, 0.3373, 0.25]], "relaxed_in": "r²SCAN", "starting_structure": "a calculated one from the Alexandria database"}, "values": {"sites": {"Zr": {"Vzz_1e21_V_per_m2": -4.56, "asymmetry": 0.92, "isotope": "91Zr", "quadrupole_coupling_size_MHz": 19.4, "highest_NQR_line_MHz": 5.2}, "Nb1": {"Vzz_1e21_V_per_m2": -6.01, "asymmetry": 0.22, "Vzz_axis": "along b", "isotope": "93Nb", "quadrupole_coupling_size_MHz": 46.5, "highest_NQR_line_MHz": 7.72}, "Nb2": {"Vzz_1e21_V_per_m2": 6.59, "asymmetry": 0.75, "Vzz_axis": "along c", "isotope": "93Nb", "quadrupole_coupling_size_MHz": 51.0, "highest_NQR_line_MHz": 8.1}, "Ge": {"Vzz_1e21_V_per_m2": -2.45, "asymmetry": 0.86, "isotope": "73Ge", "quadrupole_coupling_size_MHz": 11.6, "highest_NQR_line_MHz": 1.81}}}, "ground_state": {"method": "r²SCAN", "program": "dft", "energy_above_hull_meV_per_atom": 28, "magnetic_order": "none"}, "notes_on_the_results": {"notes": ["By Löwdin's projections, Nb1's d orbitals hold 4.34 electrons, and dxy + dx²−y² − (dxz + dyz)/2 − dz² is +0.12, with z along the axis of Vzz; Nb2's d orbitals hold 4.35 electrons, and dxy + dx²−y² − (dxz + dyz)/2 − dz² is −0.13, with z along the axis of Vzz. These counts move charge from anions to cations, so they compare only between sites with like neighbours, and to about 0.03 electron. A positive imbalance makes Vzz more positive, but uneven p orbitals, which aren't counted, often outweigh it.", "At Zr and Ge, a coarser mesh of k-points may change the gradient by up to a quarter, or by 0.04 × 10²¹ V/m² where it is small.", "Where the asymmetry is near 1, Vzz's sign and axis say little."]}, "run_times": {"this_property": ["r²SCAN single point with electric field gradients, 2 runs (8 atoms): 13 s (1,404 k-points) and 21 s (2,700 k-points) on 16 vCPUs (AMD EPYC).", "r²SCAN single point (8 atoms, 640 k-points): 31 s on 4 vCPUs (AMD EPYC).", "Together these used 11 vCPU-minutes."]}}